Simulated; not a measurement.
{"title": "Si₂Cl₆(g) + H* → SiCl₃* + SiHCl₃(g), at a surface Ge atom on H-covered Ge(110)", "sort": "exchange with a surface group", "process": "epitaxy on Ge from the vapour, or its doping, pretreatment or contamination", "equation": "Si₂Cl₆(g) + H* → SiCl₃* + SiHCl₃(g)", "surface": "H-covered Ge(110): unreconstructed. Each dangling bond bears H. The site is a surface Ge atom. In the equation, * marks a group on the surface.", "molecules": ["hexachlorodisilane"], "series": [{"series": "exchange with a surface group, as the reaction changes (crystal: Ge; face: (110); cover of the other sites: H; at a surface Ge atom)", "what_changes": "the reaction", "here": "Si₂Cl₆(g) + H* → SiCl₃* + SiHCl₃(g)"}, {"series": "exchange with a surface group, as the crystal changes (reaction: Si₂Cl₆(g) + H* → SiCl₃* + SiHCl₃(g); face: (110); cover of the other sites: H)", "what_changes": "the crystal", "here": "Ge, at a surface Ge atom"}, {"series": "exchange with a surface group, as the face changes (reaction: Si₂Cl₆(g) + H* → SiCl₃* + SiHCl₃(g); crystal: Ge; cover of the other sites: H; at a surface Ge atom)", "what_changes": "the face", "here": "(110)"}], "method": {"slab": "The slab has 5 atomic layers, and was built at the bulk's r²SCAN+rVV10 lattice constants. Its lowest layer is held, as is the underside's ending of H. The top's reconstruction and cover were chosen, and weren't tested against others. For this record DFT relaxed all but the 24 held atoms of the slab's 84 (Ge₆₀H₂₄), in a periodic cell of 12.00 by 11.31 Å at 90° (1.36 nm²) that is 30 Å high.", "dft": "Plane-wave PAW DFT in our DFT code, with a cutoff of 510 eV (around which the plane waves fade out), a 2×2 mesh of k-points shifted from Γ by 0.5 and 0.5 of a step, Gaussian smearing of 0.02 eV and a dipole correction. Each gas is one molecule in a box, at the same cutoff. Structures were converged on r²SCAN+rVV10's own forces, to 0.03 eV/Å unless a doubt says otherwise, by our optimiser, in which a learned potential only chooses the next point. Each energy is then a single point with a search for lower electronic states, magnetic ones included. The values in HSE06-D3(BJ), rev-vdW-DF2 and RPBE are such single points on r²SCAN+rVV10's structures, and not those methods' own minima or saddles. RPBE has no dispersion term, so can put a state that dispersion binds, as it does a large adsorbed molecule, far too high.", "search": "Paths were searched with the potential PET-MAD (PET-MAD-S 1.6, learned from r²SCAN without spin), with D3(BJ) added. From 1 choice of reacting atoms it relaxed 99 poses with the bonds half made, tried to climb from 5 of them to saddles, and drove the bonds from 10 other starts, and found 9 paths, repeats included. One of the lowest paths was then tried in DFT. Each saddle has a negative curvature in DFT, and was followed down on both sides. A lower path, or another reaction altogether, may exist. Any barrier between the gas and the path's start wasn't searched for in DFT.", "clusters": "A value “on a cluster” is the slab's in HSE06-D3(BJ), plus the named method's less HSE06-D3(BJ)'s on H10Cl6Ge4Si2, which is cut from each structure around the reacting atoms, with H on its 7 cut bonds. A gas is its own cluster. Those runs are our DFT code's, all-electron and scalar-relativistic, with the functionals in x2c-TZVPPall with added diffuse functions, and with no counterpoise correction. Whatever the cluster leaves out, such as most of a molecule's binding by dispersion, stays the hybrid's. As a test of the cut, the change from r²SCAN+rVV10 to HSE06-D3(BJ) in the barrier differs by 0.12 eV between cluster and slab, or 5% of that value.", "zero_point_terms": "They are harmonic, from the vibrations of 15 atoms at and around the reacting bonds, with all the others held. Each is for r²SCAN+rVV10's own states, and needn't suit a method whose value is between others.", "warnings": "The optimiser's points go through the program's interface for dynamics, which can warn of a trajectory's energy whenever the search jumps to an unrelated structure. A real change of electronic state at a given structure shows against its single point, and is then listed as a doubt."}, "known_errors": ["This sort of step hasn't been checked against measurements. Where 17 of our saddles' energies from the gas were set against experiments, mostly for small molecules on silicon and metals, r²SCAN+rVV10 was off by 0.38 eV on average (70% of their mean size), and too low in 16. On the same structures the error was 0.30 eV (55%) in rev-vdW-DF2, 0.28 eV (51%) in RPBE.", "In 94 random steps of this kind, a second search with two to four times the tries found a path more than 0.1 eV lower, or one with no barrier, in 6, where barriers averaged 1.0 eV. Six slower ones hadn't ended, and neither search can find a mechanism that wasn't among its routes.", "On our structures, mostly of non-metals, VASP's single points repeated 133 of r²SCAN+rVV10's barriers to 0.008 eV on average (1% of their mean size), and 159 reaction energies to 0.012 eV (1%). A finer k-mesh moved such values by under 0.01 eV on average (under 1%), and by 0.17 eV at most.", "Energies are electronic ones, extrapolated to no smearing, with no zero-point, thermal or entropy terms and no spin–orbit coupling. They hold for this slab and coverage, and the slab's size wasn't varied for this case."], "reacting_bonds": {"site_and_mechanism": "the two bonds swap partners", "bonds_to_form": ["Si85–Ge8", "Si86–H83"], "bonds_to_break": ["Si85–Si86", "Ge8–H83"]}, "outcome": "One saddle was found on the path.", "values": [{"quantity": "barrier", "definition": "The energy of the saddle less that of the path's start.", "eV": {"r²SCAN+rVV10": 2.42, "HSE06-D3(BJ)": 2.34, "rev-vdW-DF2": 2.13, "RPBE": 3.04, "ωB97M-V on a cluster": 2.5}, "agreement": "The slab's 3 methods with dispersion span 0.29 eV, or 12% of r²SCAN+rVV10's value.", "zero_point_term_to_add_eV": {"r²SCAN+rVV10": 0.01}}, {"quantity": "saddle's energy from the gas", "definition": "The energy of the saddle less that of the reactants apart. It's negative where the saddle lies below the gas's level.", "eV": {"r²SCAN+rVV10": 2.06, "HSE06-D3(BJ)": 1.81, "rev-vdW-DF2": 1.78, "RPBE": 3.25, "ωB97M-V on a cluster": 2.02}, "agreement": "The slab's 3 methods with dispersion agree on the sign, and span 0.28 eV, or 14% of r²SCAN+rVV10's value. RPBE, without dispersion, has the same sign as r²SCAN+rVV10.", "zero_point_term_to_add_eV": {"r²SCAN+rVV10": 0.02}}, {"quantity": "reverse barrier", "definition": "The energy of the saddle less that of the path's end.", "eV": {"r²SCAN+rVV10": 2.77, "HSE06-D3(BJ)": 2.81, "rev-vdW-DF2": 2.46, "RPBE": 2.98, "ωB97M-V on a cluster": 3.02}, "agreement": "The slab's 3 methods with dispersion span 0.35 eV, or 13% of r²SCAN+rVV10's value.", "zero_point_term_to_add_eV": {"r²SCAN+rVV10": -0.02}}, {"quantity": "largest rise", "definition": "Each method's own largest rise from one state to a later one, between the reactants and the products, among the states that it calculated. In r²SCAN+rVV10 it's from the path's start to the saddle.", "eV": {"r²SCAN+rVV10": 2.42, "HSE06-D3(BJ)": 2.34, "rev-vdW-DF2": 2.13, "RPBE": 3.25, "ωB97M-V on a cluster": 2.5}, "agreement": "The slab's 3 methods with dispersion span 0.29 eV, or 12% of r²SCAN+rVV10's value.", "zero_point_term_to_add_eV": {"r²SCAN+rVV10": 0.01}}, {"quantity": "adsorption energy", "definition": "The energy of the path's start less that of the reactants apart. It's negative where the gas binds, before it reacts. Only places near the reacting sites were searched.", "eV": {"r²SCAN+rVV10": -0.36, "HSE06-D3(BJ)": -0.52, "rev-vdW-DF2": -0.35, "RPBE": 0.21, "ωB97M-V on a cluster": -0.48}, "agreement": "The slab's 3 methods with dispersion agree on the sign, and span 0.17 eV, or 47% of r²SCAN+rVV10's value. RPBE, without dispersion, has the opposite sign to r²SCAN+rVV10.", "zero_point_term_to_add_eV": {"r²SCAN+rVV10": 0.01}}, {"quantity": "reaction energy", "definition": "The energy of the products apart less that of the reactants apart. It's negative where the step releases energy. The surface after was relaxed from this path's end, and may not be in its lowest form.", "eV": {"r²SCAN+rVV10": -0.37, "HSE06-D3(BJ)": -0.53, "rev-vdW-DF2": -0.36, "RPBE": 0.06, "ωB97M-V on a cluster": -0.55}, "agreement": "The slab's 3 methods with dispersion agree on the sign, and span 0.17 eV, or 46% of r²SCAN+rVV10's value. RPBE, without dispersion, has the opposite sign to r²SCAN+rVV10.", "zero_point_term_to_add_eV": {"r²SCAN+rVV10": 0.03}}, {"quantity": "reaction energy before anything leaves", "definition": "The energy of the path's end less that of the reactants apart.", "eV": {"r²SCAN+rVV10": -0.71, "HSE06-D3(BJ)": -0.99, "rev-vdW-DF2": -0.68, "RPBE": 0.28, "ωB97M-V on a cluster": -1.0}, "agreement": "The slab's 3 methods with dispersion agree on the sign, and span 0.31 eV, or 44% of r²SCAN+rVV10's value. RPBE, without dispersion, has the opposite sign to r²SCAN+rVV10.", "zero_point_term_to_add_eV": {"r²SCAN+rVV10": 0.04}}, {"quantity": "desorption energy of what leaves", "definition": "The energy of the products apart less that of the path's end. It includes the surface's relaxation afterwards, and no barrier to it was searched for.", "eV": {"r²SCAN+rVV10": 0.34, "HSE06-D3(BJ)": 0.46, "rev-vdW-DF2": 0.32, "RPBE": -0.22, "ωB97M-V on a cluster": 0.44}, "agreement": "The slab's 3 methods with dispersion agree on the sign, and span 0.14 eV, or 41% of r²SCAN+rVV10's value. RPBE, without dispersion, has the opposite sign to r²SCAN+rVV10.", "zero_point_term_to_add_eV": {"r²SCAN+rVV10": -0.01}}], "rate_constants": {"about": "log₁₀ of rates in s⁻¹ over one saddle at one site, by harmonic transition-state theory. Each takes its method's energies, and r²SCAN+rVV10's quantum vibrations of the atoms that the zero-point terms cover, with those under 50 cm⁻¹ raised to that. The spread is that of the methods with dispersion. It isn't the whole error, since tunnelling, other paths, anharmonic motion and the other atoms' entropy are left out. None is given where a barrier is too low for the theory, or from a molecule that the method binds by under 3kT. They haven't been checked against measurements, and aren't rates of growth or etching.", "tables": [{"of": "From the gas over the saddle. It's for a free site and an ideal gas at 1 Torr, and holds while adsorbed molecules mostly desorb again. None is given where they would mostly fill the site.", "rates": [{"celsius": 300, "log10_per_second": {"r²SCAN+rVV10": -18.7, "HSE06-D3(BJ)": -16.5, "rev-vdW-DF2": -16.2, "RPBE": -29.2, "ωB97M-V on a cluster": -18.3}, "spread_in_decades": 2.5}, {"celsius": 400, "log10_per_second": {"r²SCAN+rVV10": -15.8, "HSE06-D3(BJ)": -14.0, "rev-vdW-DF2": -13.7, "RPBE": -24.8, "ωB97M-V on a cluster": -15.5}, "spread_in_decades": 2.1}, {"celsius": 500, "log10_per_second": {"r²SCAN+rVV10": -13.7, "HSE06-D3(BJ)": -12.1, "rev-vdW-DF2": -11.9, "RPBE": -21.5, "ωB97M-V on a cluster": -13.4}, "spread_in_decades": 1.8}]}, {"of": "From the path's start over the saddle. The molecule can desorb instead, so this doesn't rank gases by how readily they react.", "rates": [{"celsius": 300, "log10_per_second": {"r²SCAN+rVV10": -9.2, "HSE06-D3(BJ)": -8.5, "rev-vdW-DF2": -6.7, "RPBE": null, "ωB97M-V on a cluster": -9.9}, "spread_in_decades": 3.2}, {"celsius": 400, "log10_per_second": {"r²SCAN+rVV10": -6.1, "HSE06-D3(BJ)": -5.4, "rev-vdW-DF2": -3.9, "RPBE": null, "ωB97M-V on a cluster": -6.6}, "spread_in_decades": 2.7}, {"celsius": 500, "log10_per_second": {"r²SCAN+rVV10": -3.7, "HSE06-D3(BJ)": -3.2, "rev-vdW-DF2": -1.8, "RPBE": null, "ωB97M-V on a cluster": -4.2}, "spread_in_decades": 2.4}]}, {"of": "Backwards from the path's end over the saddle. The molecule can desorb instead, so this doesn't rank gases by how readily they react.", "rates": [{"celsius": 300, "log10_per_second": {"r²SCAN+rVV10": -12.5, "HSE06-D3(BJ)": -12.8, "rev-vdW-DF2": -9.8, "RPBE": null, "ωB97M-V on a cluster": -14.6}, "spread_in_decades": 4.8}, {"celsius": 400, "log10_per_second": {"r²SCAN+rVV10": -8.9, "HSE06-D3(BJ)": -9.1, "rev-vdW-DF2": -6.6, "RPBE": null, "ωB97M-V on a cluster": -10.7}, "spread_in_decades": 4.1}, {"celsius": 500, "log10_per_second": {"r²SCAN+rVV10": -6.2, "HSE06-D3(BJ)": -6.4, "rev-vdW-DF2": -4.2, "RPBE": null, "ωB97M-V on a cluster": -7.8}, "spread_in_decades": 3.6}]}]}, "notes": ["Where two minima follow each other on the path, the saddle between them wasn't located. They can differ in conformation or in bonding."], "states": {"about": "All of these are r²SCAN+rVV10's, unless a key names another method. An atom's number is its place in the cell, and a bonded neighbour is any atom within about 1.3 times the sum of the covalent radii, which at a saddle can be a mere contact. Energies count from the surface before the step, with any arriving gas far away. An imaginary wavenumber is from DFT's curvature along a direction that the optimiser's model gave, so its size is a lower limit. Stiff vibrations are the harmonic ones above 1300 cm⁻¹, of the atoms around the reacting bonds alone. Bader's charges are left out where their basins were doubtful, and on a slab with covalent bonds between like atoms, where their signs can mislead. Löwdin's are on another scale, and are too positive by the electrons that their orbitals miss, as their mean shows. A slab's gap and edges are those of the whole thin slab at its k-points, surface states and underside included, so they aren't the material's own. Those points omit Γ, so they can overstate even the slab's gap, and serve only to compare states. Where a molecule has no bound empty level, its LUMO is a state of its box. The dipole is the whole cell's, and is positive where its positive end is on top.", "in_order": [{"state": "the surface before the step", "is": "a minimum", "lengths_Å": {"Ge8–H83": 1.54}, "stiff_vibrations_per_cm": [2039, 2040, 2044], "bonded_neighbours_Å": {"Ge8": "H83 1.54, Ge5 2.43, Ge4 2.43, Ge20 2.44", "H83": "Ge8 1.54"}, "loewdin_charges_e": {"Ge8": 0.09, "H83": -0.02, "mean of all atoms": 0.03}, "gap_eV": {"r²SCAN+rVV10": 2.12, "HSE06-D3(BJ)": 2.48}, "band_edges_from_the_vacuum_eV": {"r²SCAN+rVV10": {"highest_filled": -4.96, "lowest_empty": -2.84}, "HSE06-D3(BJ)": {"highest_filled": -5.13, "lowest_empty": -2.65}}, "dipole_e_Å": 0.01}, {"state": "the arriving gas", "is": "a molecule of Si₂Cl₆", "lengths_Å": {"Si85–Si86": 2.33}, "bonded_neighbours_Å": {"Si85": "Cl90 2.03, Cl92 2.03, Cl91 2.03, Si86 2.33", "Si86": "Cl87 2.03, Cl88 2.03, Cl89 2.03, Si85 2.33"}, "loewdin_charges_e": {"Si85": 0.91, "Si86": 0.91, "mean of all atoms": 0.08}, "homo_lumo_gap_eV": {"r²SCAN+rVV10": 6.07, "HSE06-D3(BJ)": 6.81}}, {"state": "the path's start", "is": "a minimum", "energy_eV": -0.36, "lengths_Å": {"Si85–Ge8": 4.82, "Si86–H83": 4.13, "Si85–Si86": 2.33, "Ge8–H83": 1.54}, "stiff_vibrations_per_cm": [2047, 2055, 2058], "bonded_neighbours_Å": {"Ge8": "H83 1.54, Ge5 2.43, Ge4 2.43, Ge20 2.44", "H83": "Ge8 1.54", "Si85": "Cl90 2.03, Cl91 2.03, Cl92 2.04, Si86 2.33", "Si86": "Cl87 2.03, Cl89 2.03, Cl88 2.03, Si85 2.33"}, "loewdin_charges_e": {"Ge8": 0.09, "H83": -0.03, "Si85": 0.9, "Si86": 0.91, "mean of all atoms": 0.03}, "gap_eV": {"r²SCAN+rVV10": 2.12, "HSE06-D3(BJ)": 2.48}, "dipole_e_Å": 0.04}, {"state": "intermediate 1", "is": "a minimum", "energy_eV": -0.33, "lengths_Å": {"Si85–Ge8": 5.65, "Si86–H83": 3.63, "Si85–Si86": 2.33, "Ge8–H83": 1.54}}, {"state": "the saddle", "is": "a saddle", "energy_eV": 2.06, "lengths_Å": {"Si85–Ge8": 3.26, "Si86–H83": 1.48, "Si85–Si86": 2.58, "Ge8–H83": 2.65}, "angles_deg": {"Si86–Si85–Ge8": 71, "H83–Ge8–Si85": 69, "Si85–Si86–H83": 111, "Ge8–H83–Si86": 109}, "imaginary_wavenumber_per_cm": 105, "stiff_vibrations_per_cm": [2104, 2108, 2191], "bonded_neighbours_Å": {"Ge8": "Ge4 2.43, Ge5 2.44, Ge20 2.52", "H83": "Si86 1.48", "Si85": "Cl90 2.07, Cl92 2.07, Cl91 2.08, Si86 2.58", "Si86": "H83 1.48, Cl88 2.11, Cl87 2.13, Cl89 2.15, Si85 2.58"}, "loewdin_charges_e": {"Ge8": 0.17, "H83": -0.14, "Si85": 0.77, "Si86": 0.84, "mean of all atoms": 0.03}, "gap_eV": {"r²SCAN+rVV10": 0.7, "HSE06-D3(BJ)": 0.99}, "dipole_e_Å": -0.97}, {"state": "the path's end", "is": "a minimum", "energy_eV": -0.71, "lengths_Å": {"Si85–Ge8": 2.4, "Si86–H83": 1.47, "Si85–Si86": 5.81, "Ge8–H83": 6.01}, "stiff_vibrations_per_cm": [2058, 2061, 2302], "bonded_neighbours_Å": {"Ge8": "Si85 2.40, Ge4 2.45, Ge5 2.45, Ge20 2.48", "H83": "Si86 1.47", "Si85": "Cl92 2.05, Cl90 2.05, Cl91 2.06, Ge8 2.40", "Si86": "H83 1.47, Cl89 2.03, Cl87 2.03, Cl88 2.03"}, "loewdin_charges_e": {"Ge8": -0.06, "H83": -0.1, "Si85": 0.92, "Si86": 1.06, "mean of all atoms": 0.03}, "gap_eV": {"r²SCAN+rVV10": 2.1, "HSE06-D3(BJ)": 2.46}, "dipole_e_Å": -0.3}, {"state": "the surface after the step", "is": "a minimum", "lengths_Å": {"Si85–Ge8": 2.39}, "stiff_vibrations_per_cm": [2059, 2062], "bonded_neighbours_Å": {"Ge8": "Si85 2.39, Ge4 2.45, Ge5 2.45, Ge20 2.48", "Si85": "Cl92 2.05, Cl90 2.05, Cl91 2.06, Ge8 2.39"}, "loewdin_charges_e": {"Ge8": -0.06, "Si85": 0.92, "mean of all atoms": 0.03}, "gap_eV": {"r²SCAN+rVV10": 2.1, "HSE06-D3(BJ)": 2.46}, "band_edges_from_the_vacuum_eV": {"r²SCAN+rVV10": {"highest_filled": -5.28, "lowest_empty": -3.18}, "HSE06-D3(BJ)": {"highest_filled": -5.47, "lowest_empty": -3.01}}, "dipole_e_Å": -0.23}, {"state": "the leaving gas", "is": "a molecule of SiHCl₃", "lengths_Å": {"Si86–H83": 1.47}, "stiff_vibrations_per_cm": [2304], "bonded_neighbours_Å": {"H83": "Si86 1.47", "Si86": "H83 1.47, Cl89 2.03, Cl88 2.03, Cl87 2.03"}, "loewdin_charges_e": {"H83": -0.08, "Si86": 1.09, "mean of all atoms": 0.07}, "homo_lumo_gap_eV": {"r²SCAN+rVV10": 7.45, "HSE06-D3(BJ)": 8.21}}]}, "structures": {"about": "Positions in Å of the reacting groups and the atoms that hold them, with the vacuum along +z. The slab is periodic in its plane, so two bonded atoms may be printed a cell apart. The minima and saddles are r²SCAN+rVV10's.", "the path's start": "Ge4 1.99 4.27 15.20; Ge5 6.01 4.26 15.19; Ge8 4.00 5.64 15.20; Ge20 4.00 7.06 13.22; H83 4.01 6.56 16.43; Si85 4.75 4.77 19.88; Si86 2.94 6.15 20.40; Cl87 3.62 7.89 21.19; Cl88 1.87 6.53 18.71; Cl89 1.75 5.19 21.75; Cl90 5.64 4.15 21.61; Cl91 4.08 3.16 18.84; Cl92 6.10 5.80 18.76", "the saddle": "Ge4 1.90 4.15 15.23; Ge5 6.11 4.20 15.23; Ge8 3.98 5.40 15.30; Ge20 4.00 7.03 13.38; H83 2.23 7.00 16.49; Si85 4.31 5.28 18.55; Si86 2.41 6.93 17.95; Cl87 3.98 8.32 18.31; Cl88 0.93 8.19 18.75; Cl89 1.32 5.17 18.50; Cl90 4.01 5.58 20.57; Cl91 4.17 3.23 18.29; Cl92 6.33 5.72 18.32", "the path's end": "Ge4 1.97 4.21 15.18; Ge5 6.03 4.21 15.18; Ge8 4.00 5.57 15.27; Ge20 4.00 7.09 13.31; H83 0.06 9.25 17.94; Si85 3.99 6.10 17.61; Si86 0.12 10.18 19.07; Cl87 1.79 11.33 18.90; Cl88 -1.54 11.36 19.03; Cl89 0.18 9.15 20.81; Cl90 2.34 7.08 18.32; Cl91 4.00 4.27 18.54; Cl92 5.64 7.10 18.31"}, "run_times": ["relaxations with the learned potential PET-MAD and D3(BJ) (84 atoms): 24 s on 8 vCPUs (AMD EPYC).", "search for the step's paths with the learned potential PET-MAD and D3(BJ) (92 atoms): 2,641 s on 16 vCPUs (AMD EPYC).", "r²SCAN+rVV10 relaxation in our DFT code, with the learned potential PET-MAD choosing the steps, 5 runs (84 to 92 atoms): 94 to 272 s each on 16 vCPUs (AMD EPYC, Intel Xeon).", "r²SCAN+rVV10 single point in our DFT code, with a search for lower electronic states, 9 runs (84 to 92 atoms): 155 to 463 s each on 16 vCPUs (AMD EPYC, Intel Xeon).", "r²SCAN+rVV10 relaxation of a molecule in our DFT code, with the learned potential PET-MAD choosing the steps, 2 runs (5 to 8 atoms): 15 to 28 s each on 8 vCPUs (AMD EPYC, Intel Xeon).", "r²SCAN+rVV10 single point of a molecule in our DFT code, with a search for lower electronic states, 2 runs (5 to 8 atoms): 18 to 35 s each on 8 vCPUs (AMD EPYC, Intel Xeon).", "r²SCAN+rVV10 search for saddles and their ends in our DFT code, with the learned potential PET-MAD choosing the steps (92 atoms): 3,051 s on 16 vCPUs (AMD EPYC).", "rev-vdW-DF2 single point of a molecule in our DFT code, with a search for lower electronic states, 2 runs (5 to 8 atoms): 18 to 25 s each on 8 vCPUs (AMD EPYC, AMD EPYC 9755).", "RPBE single point of a molecule in our DFT code, with a search for lower electronic states, 2 runs (5 to 8 atoms): 8 to 10 s each on 8 vCPUs (AMD EPYC, AMD EPYC 9755).", "HSE06-D3(BJ) single point of a molecule in our DFT code, with a search for lower electronic states, 2 runs (5 to 8 atoms): 22 to 25 s each on 8 vCPUs (AMD EPYC, AMD EPYC 9755).", "rev-vdW-DF2 single point in our DFT code, with a search for lower electronic states (84 atoms): 78 s on 16 vCPUs (AMD EPYC).", "RPBE single point in our DFT code, with a search for lower electronic states (84 atoms): 113 s on 16 vCPUs (AMD EPYC).", "HSE06-D3(BJ) single point in our DFT code, with a search for lower electronic states (84 atoms): 20 s on one H200.", "rev-vdW-DF2 single points on 4 structures in our DFT code, with a search for lower electronic states (92 atoms): 752 s on 16 vCPUs (Intel Xeon).", "RPBE single points on 4 structures in our DFT code, with a search for lower electronic states (92 atoms): 1,138 s on 16 vCPUs (Intel Xeon).", "HSE06-D3(BJ) single points on 4 structures in our DFT code, with a search for lower electronic states (92 atoms): 109 s on one H100.", "r²SCAN+rVV10 force constants by finite differences in our DFT code, 5 runs (84 to 92 atoms): 544 to 2,827 s each on 16 vCPUs (AMD EPYC, AMD EPYC 9755, Intel Xeon).", "r²SCAN+rVV10 force constants by finite differences in our DFT code, 2 runs (5 to 8 atoms): 120 to 156 s each on 8 vCPUs (AMD EPYC, AMD EPYC 9755).", "single points of a molecule or a capped cluster in HSE06-D3(BJ), ωB97M-V, r²SCAN+rVV10, in a triple-zeta basis, in our DFT code, 7 runs (5 to 22 atoms): 7 to 92 s each on 8 vCPUs (AMD EPYC, AMD EPYC 9755, Intel Xeon)."]}